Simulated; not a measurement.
{"material": "amorphous Al₅₀La₃₀Y₁₃Ti₇ oxide", "nominal_atomic_percent": {"Al": 19.72, "La": 11.83, "O": 60.55, "Ti": 2.76, "Y": 5.13}, "how_its_cells_were_made": "The learned potential PET-MAD-S 1.6 cooled 6 melts of about 98 atoms (starting temperature 3400 to 3900 K) at 74 to 86 K/ps, with its pressure corrected to DFT's, to 45% of their starting temperature, and then to 300 K in a few ps. VASP, in r²SCAN+rVV10 without spin, then relaxed each glass's atoms and volume at 0 K. Springs kept the hot anions from pairing. So fast a quench leaves more disorder than a real glass has, and the composition may really crystallise or unmix.", "cell": "Number 6 of 6. One cell's values scatter about the glass's.", "atoms_in_the_cell": {"Al": 19, "La": 12, "O": 60, "Ti": 3, "Y": 5}, "structure": {"method": "A learned potential's quench, last relaxed in r²SCAN+rVV10 by our DFT code.", "cubic_cell_side_angstrom": 10.835, "positions_angstrom": {"Al": [[1.74, 6.69, 7.97], [2.03, 1.17, 2.8], [9.68, 2.29, 9.21], [0.16, 3.53, 1.63], [2.97, 9.06, 9.31], [8.58, 4.0, 3.67], [8.99, 8.16, 10.28], [3.9, 4.54, 0.83], [4.68, 6.13, 9.01], [1.25, 0.51, 7.52], [1.23, 4.81, 5.74], [2.93, 5.9, 3.58], [4.19, 0.78, 7.93], [6.95, 6.91, 7.78], [4.19, 0.06, 4.59], [4.12, 1.13, 0.25], [9.86, 3.46, 6.69], [9.31, 6.36, 5.45], [2.27, 2.35, 5.57]], "La": [[0.44, 0.03, 0.25], [4.31, 8.41, 6.36], [7.13, 1.53, 6.28], [1.1, 8.47, 4.29], [10.08, 1.06, 4.05], [10.42, 9.03, 7.66], [6.67, 10.0, 9.1], [1.99, 3.35, 9.18], [6.18, 6.53, 3.91], [5.28, 2.8, 3.08], [6.4, 3.38, 9.52], [7.04, 10.12, 2.23]], "O": [[10.27, 5.22, 6.38], [2.38, 4.89, 0.09], [3.19, 7.26, 8.88], [5.4, 7.98, 1.92], [4.27, 9.88, 8.47], [1.68, 9.92, 8.49], [1.17, 2.66, 2.77], [0.23, 1.2, 8.73], [3.41, 1.39, 9.51], [5.19, 6.3, 7.22], [8.62, 2.6, 7.7], [8.62, 3.53, 10.37], [2.45, 8.9, 0.14], [2.1, 5.14, 7.27], [9.29, 5.6, 3.84], [5.83, 1.42, 8.32], [5.97, 8.72, 4.55], [2.91, 3.93, 5.29], [1.34, 5.88, 4.37], [6.96, 1.86, 1.47], [4.04, 6.25, 4.95], [5.49, 3.63, 5.79], [3.96, 4.84, 2.57], [10.62, 3.72, 8.43], [1.57, 7.85, 6.67], [4.3, 4.36, 8.4], [8.03, 0.12, 4.4], [8.85, 3.06, 5.14], [8.91, 6.59, 0.26], [0.61, 2.99, 5.83], [10.41, 9.06, 10.11], [5.2, 10.59, 0.43], [3.28, 9.45, 4.29], [9.82, 8.05, 5.39], [0.94, 10.64, 2.97], [0.51, 6.61, 9.2], [6.95, 4.32, 3.19], [7.67, 6.62, 6.01], [8.72, 1.01, 10.11], [5.21, 0.45, 3.26], [7.93, 7.44, 2.53], [4.49, 2.85, 0.72], [0.48, 10.78, 6.05], [2.84, 0.67, 1.37], [2.64, 1.56, 7.11], [9.32, 0.46, 1.79], [0.13, 2.51, 0.17], [2.98, 1.38, 4.29], [10.83, 5.27, 1.45], [7.64, 8.98, 0.15], [2.6, 7.29, 2.48], [8.28, 10.49, 7.24], [5.9, 7.43, 9.38], [7.31, 5.29, 8.58], [6.44, 8.58, 7.23], [9.4, 3.1, 2.4], [4.79, 0.27, 6.2], [10.71, 7.89, 2.1], [8.6, 7.62, 8.61], [5.11, 5.38, 10.7]], "Ti": [[8.62, 1.95, 0.9], [9.53, 6.6, 2.14], [4.29, 4.74, 6.45]], "Y": [[7.78, 9.07, 5.63], [6.59, 6.97, 0.52], [9.4, 5.37, 9.24], [1.38, 6.88, 0.55], [3.72, 9.24, 1.93]]}}, "density": {"method": "The volume that VASP's r²SCAN+rVV10 gave after the learned potential's quench.", "known_error": "It was 4% from the measured density (root mean square) in 45 oxide glasses and dense films.", "g_per_cm3": 4.87}, "thermal_conductivity": {"method": "Calculated by the harmonic theory of Allen and Feldman, in r²SCAN+rVV10 without spin, by our plane-wave PAW DFT code. That relaxed the cell's atoms again at its volume, to 0.003 eV/Å, and found its force constants by perturbation theory, at 500 eV and Γ. They were interpolated to 4×4×4 wavevectors, with the long-ranged forces of the Born charges. A mode's diffusivity sums its couplings to the others by the heat flux, and we gave that sum's delta function a Gaussian's standard deviation of 1.2 meV, which is four spacings of the lower half of the modes. The modes have Bose–Einstein statistics, and the structure is frozen at every temperature. Anharmonicity, the long free paths of sound waves, any electrons' heat and a film's interfaces are left out.", "known_error": "It usually reads low, and it failed its check on films. For about 55 bulk oxide glasses at room temperature, it gave a median 0.8 of the measured value, and 0.65 to 1.1 for eight in ten. About a quarter of those were measured as diffusivities, which we multiplied by our own heat capacities. For 19 oxide and nitride films the median was 0.8 too, but that range was 0.5 to 1.6, and it predicted the changes between one laboratory's films no better than assuming none. In–Zn and In–Ga–Zn oxides read 0.45 to 0.75, and no oxide of Hf or Zr could be checked. Other temperatures are nearly unchecked, and the cold values can be much lower still, as Si₃N₄'s was at 100 K.", "at_300_k_w_per_m_k": 0.917, "along_x_y_and_z_at_300_k_w_per_m_k": [0.887, 0.866, 0.997], "by_temperature_w_per_m_k": {"100 K": 0.419, "150 K": 0.609, "200 K": 0.748, "250 K": 0.847, "300 K": 0.917, "400 K": 1.01, "500 K": 1.05, "600 K": 1.08}}, "dielectric_response": {"method": "Perturbation theory in r²SCAN+rVV10 by our DFT code, on a shifted 2×2×2 mesh, with the ions' part from the harmonic modes at Γ. One soft mode can dominate that part in a cell.", "known_error": "These weren't themselves checked against measurements. In 356 oxide cells both constants were a median 2% above those of a method in VASP, whose static constant erred by about 25% against measured oxides. That one was 1.6 to 1.8 times too high for five of nine films with much La or Zr, and only 0.4 to 0.6 of the four highest measured constants, those of Nb₂O₅, SrTa₂O₆, LaLuO₃ and a bismuth borate.", "electronic_dielectric_constant": 3.71, "static_dielectric_constant": 18.2, "mean_born_charges_e": {"Al": 2.78, "La": 4.07, "O": -2.21, "Ti": 4.07, "Y": 3.68}}, "run_times": ["r²SCAN+rVV10 relaxation, perturbation theory with a field and Allen–Feldman sums in our DFT code (99 atoms): 471 s on 16 vCPUs (AMD EPYC)."]}